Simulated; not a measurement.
{"formula": "SrMnSeO6", "space_group": "P312", "property": "surface energy and band edges", "of": {"face": "(1 1 -2 0)", "termination": "O, with O at 0.11 Å and O at 0.40 Å beneath it as cut"}, "method": {"name": "r²SCAN+U (U = 1.7 eV on Mn) on a slab, with HSE06 for the band edges that are marked so", "program": "dft", "known_error": "Magnets with a gap are untested, and on ten faces of other crystals ionisation energies were on average 0.8 eV too low in r²SCAN and 0.4 eV off in HSE06, and up to 1.7 and 1.1 too low. No slab in those tests had a U."}, "notes": ["The slab was started in the crystal's magnetic order, and no other was tried at the face.", "The band edges are the crystal's own, and leave out the face's states in the gap.", "The moments are sizes, for each element's outermost atoms, however deep those lie. Each is within a sphere whose radius is about 0.4 of its atom's shortest bond, so a change in that bond at the face changes the value by that alone.", "The cut breaks 4.3 Mn–O (1.90 Å), 4.3 Se–O (1.80 Å) and 4.3 Sr–O (2.51 Å) bonds per nm², for the two new faces together.", "With a U, the d or f electrons at a face may have several states, and no other was sought.", "The slab is bare and stoichiometric. A learned potential (PET-OMat) chose its cut and starting positions, from which r²SCAN+U relaxed it, with its middle held. A reconstruction may have been missed.", "The remaining notes are on the crystal's structure and ground state.", "In our tests on oxides, the gap in r²SCAN with a U missed measured ones by 0.5 eV on average, and was about as often too wide as too narrow.", "r²SCAN+U can choose the wrong magnetic order, or give one to a crystal that really has none."], "caution": "Some of these results are doubtful; see the notes after them.", "structure": {"cell": {"a": 4.91, "c": 5.411}, "sites": [["Sr", "1a", 0, 0, 0], ["Mn", "1d", "1/3", "2/3", 0.5], ["Se", "1f", "2/3", "1/3", 0.5], ["O", "6l", 0.3873, 0.0145, 0.6902]], "relaxed_in": "r²SCAN+U (U = 1.7 eV on Mn)", "starting_structure": "a calculated one, made by putting other elements into a structure from the Materials Project or the Crystallography Open Database and relaxing it with the learned potential PET-OMat", "slab": {"atoms": 90, "thickness_A": 24.6, "surface_cell": {"a": 5.41, "b": 8.51, "gamma": 90.0}}}, "values": {"surface_energy_J_per_m2": 1.04, "ionisation_energy_eV": 7.49, "electron_affinity_eV": 4.58, "ionisation_energy_hse06_eV": 8.36, "electron_affinity_hse06_eV": 4.29, "gap_at_face_eV": 1.68, "filled_surface_states_above_valence_top_eV": 0.95, "empty_surface_states_below_conduction_bottom_eV": 0.28, "tensile_surface_stress_averaged_over_directions_N_per_m": 0.5, "outer_atoms_move_out_from_slab_middle_A": {"O": -0.14}, "moment_within_spheres_of_topmost_atoms_μB": {"Mn": 2.33}, "their_moment_within_spheres_in_the_crystal_μB": {"Mn": 2.58}}, "ground_state": {"method": "r²SCAN+U", "program": "dft", "energy_above_hull_meV_per_atom": 81, "magnetic_order": "antiferromagnetic"}, "notes_on_the_results": {"notes": ["The face's states suggest that broken Se–O bonds are left dangling, and a face that rebonds can have a far lower energy and other band edges."]}, "run_times": {"this_property": ["The learned potential PET-OMat, first guess at the structure, which DFT may not use (18 atoms): 16 s on 4 vCPUs (Intel Xeon).", "The learned potential PET-OMat, screening and relaxations of candidate slabs, 5 runs: from 58 s (at most 96 atoms, 1 face) to 6.9 min (at most 96 atoms, 11 faces) on 16 vCPUs (AMD EPYC), summing to 16 min.", "r²SCAN+U single point, 19 runs (spin-polarised): from 11 s (18 atoms, 75 k-points) to 27 min (108 atoms, 48 k-points, cell with vacuum) on 16 vCPUs, summing to 1.8 h.", "r²SCAN+U single point, 2 runs (18 atoms, 60 k-points, spin-polarised): 41 to 54 s each on 4 vCPUs (AMD EPYC).", "r²SCAN+U relaxation in a fixed cell, 7 runs (spin-polarised, cell with vacuum): from 43 s (36 atoms, 8 k-points, 5 steps) to 13 min (90 atoms, 32 k-points, 8 steps) on 16 vCPUs, summing to 26 min.", "r²SCAN+U single point with band energies, 3 runs (spin-polarised, cell with vacuum): from 2.2 min (54 atoms, 15 k-points, bands at 29 k-points) to 17 min (90 atoms, 66 k-points, bands at 22 k-points) on 16 vCPUs (AMD EPYC), summing to 25 min.", "r²SCAN+U single point with band energies (18 atoms, 45 k-points, bands at 1 k-point, spin-polarised): 35 s on 4 vCPUs (Intel Xeon).", "HSE06 single point with band energies (18 atoms, 45 k-points, bands at 3 k-points, spin-polarised): 72 s on 16 vCPUs (AMD EPYC).", "HSE06 single point, 3 runs (spin-polarised, cell with vacuum): from 1.7 min (36 atoms, 6 k-points) to 6.0 min (54 atoms, 10 k-points) on 16 vCPUs (AMD EPYC), summing to 11 min.", "Together these used 49 vCPU-hours.", "These runs were for 5 cuts of its faces together."]}}